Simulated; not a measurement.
{"formula": "CaMg2Ga10", "space_group": "Fmmm", "property": "electric field gradients and quadrupole couplings", "method": {"name": "r²SCAN", "program": "dft", "known_error": "In our tests on 74 crystals, 83 quadrupole couplings of various elements lay typically 10% from the measured ones, and within 25% four times in five, though small ones can be far off."}, "notes": ["The gradients are for atoms at rest. Vzz is the tensor's principal value of largest size. A coupling is the size of eQVzz/h, for the isotope's tabulated quadrupole moment Q (Stone, IAEA, INDC(NDS)-0833, 2021). A site's number counts its element's sites in the structure's order."], "caution": "Some of these results are doubtful; see the notes after them.", "values": {"sites": {"Ca": {"Vzz_1e21_V_per_m2": 1.46, "asymmetry": 0.49, "isotope": "43Ca", "quadrupole_coupling_size_MHz": 1.44, "highest_NQR_line_MHz": 0.301}, "Mg": {"Vzz_1e21_V_per_m2": 0.25, "asymmetry": 0.52, "isotope": "25Mg", "quadrupole_coupling_size_MHz": 1.22, "highest_NQR_line_MHz": 0.351}, "Ga1": {"Vzz_1e21_V_per_m2": 2.88, "asymmetry": 0.83, "Vzz_axis": "at 72° to its shortest bond (to Ga)", "isotope": "69Ga", "quadrupole_coupling_size_MHz": 11.9, "highest_NQR_line_MHz": 6.61}, "Ga2": {"Vzz_1e21_V_per_m2": -2.82, "asymmetry": 0.85, "Vzz_axis": "at 35° to its shortest bond (to Ga)", "isotope": "69Ga", "quadrupole_coupling_size_MHz": 11.6, "highest_NQR_line_MHz": 6.49}, "Ga3": {"Vzz_1e21_V_per_m2": 7.08, "asymmetry": 0.86, "Vzz_axis": "along a", "isotope": "69Ga", "quadrupole_coupling_size_MHz": 29.3, "highest_NQR_line_MHz": 16.3}}}, "structure": {"cell": {"a": 6.024, "b": 12.704, "c": 13.186}, "sites": [["Ca", "4a", 0, 0, 0], ["Mg", "8d", 0.25, 0, 0.25], ["Ga", "8e", 0.25, 0.25, 0], ["Ga", "16m", 0, 0.1141, 0.393], ["Ga", "16m", 0, 0.1782, 0.1759]], "relaxed_in": "r²SCAN", "starting_structure": "a calculated one from the Alexandria database"}, "ground_state": {"method": "r²SCAN", "program": "dft", "energy_above_hull_meV_per_atom": 166, "magnetic_order": "none"}, "notes_on_the_results": {"notes": ["At Ga1, a coarser mesh of k-points changes the gradient by 9%.", "By Löwdin's projections, Ga1's p orbital along the axis of Vzz holds 0.62 electrons, and the two across it 0.65 each on average; Ga2's p orbital along the axis of Vzz holds 0.79 electrons, and the two across it 0.69 each on average; Ga3's p orbital along the axis of Vzz holds 0.56 electrons, and the two across it 0.76 each on average. These counts move charge from anions to cations, so they compare only between sites with like neighbours, and to about 0.03 electron. In our tests such counts followed large changes of a gradient, but not always those of about 10%.", "At Ca and Mg, a coarser mesh of k-points may change the gradient by up to a quarter, or by 0.04 × 10²¹ V/m² where it is small.", "Where the asymmetry is near 1, Vzz's sign and axis say little."]}, "run_times": {"this_property": ["r²SCAN single point with electric field gradients, 2 runs (13 atoms): 14 s (360 k-points) and 22 s (768 k-points) on 16 vCPUs.", "r²SCAN single point (13 atoms, 360 k-points): 9 s on 16 vCPUs (AMD EPYC).", "Together these used 12 vCPU-minutes."]}}